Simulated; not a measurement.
{"formula": "BiWO4F", "space_group": "C2/m", "property": "orbital make-up of the electronic states", "method": {"name": "r²SCAN, with Löwdin's projections of the states", "program": "our DFT code", "known_error": "In our tests on 61 crystals, our DFT code and VASP agreed within 0.05 eV on a centre and 1 point on a share nine times in ten, but another choice of orbitals often changes a share by 10 to 60% of itself, and typically moves a centre by 0.1 eV, or by 0.3 for an early metal's d and 0.7 for a metal's p."}, "notes": ["Our DFT code projects the states on free atoms' orbitals, made orthogonal by Löwdin's method, and our own script averages over energy, so counts and shares are approximate.", "A shell's centre is the mean energy of the middle 80% of its filled states, over all its element's atoms, and its marks are the means around their 10% and 90% points. Its count includes its share of the bonds, so a formally empty shell has one too.", "What a shell has below the lowest energy that is counted, as in the 2s bands of N, O and F, is left out, so its count can be short.", "Energies are from the valence-band top, and states are counted down to −12 eV, or −17 for Bi 6s. A shell may have gaps between its marks, so its centre is a mean and needn't be a level. Weight in a distant band can pull a mark far out, and the centre too.", "The shares of the highest filled and the lowest empty state are means over any states that are degenerate with them. Those within 0.3 eV can differ, since a flatter band nearby can outweigh that state.", "The rest of the states lies in shells that aren't named, such as most elements' outer s, or in no orbital, as between the atoms. Most metals' empty p shells aren't projected on, so their neighbours' counts and shares take in part of that weight.", "These states are calculated without spin–orbit coupling, which would split Bi 6p and W 5d.", "The remaining notes are on the crystal's structure and ground state.", "With spin–orbit coupling a gap in r²SCAN is usually too narrow, so it needn't be nearer the real one than the gap without."], "structure": {"cell": {"a": 9.812, "b": 7.468, "c": 7.184, "beta": 107.96}, "sites": [["Bi", "4i", 0.2009, 0, 0.1318], ["W", "4i", 0.3493, 0, 0.7108], ["O", "4i", 0.25, 0, 0.4574], ["O", "4i", 0.4665, 0, 0.2572], ["O", "8j", 0.1946, 0.3103, 0.1673], ["F", "4i", 0.0105, 0, 0.8266]], "relaxed_in": "r²SCAN", "starting_structure": "a calculated one from the Alexandria database"}, "values": {"filled_shells": {"Bi 6s": {"electrons_per_atom": 1.8, "centre_eV": -7.18, "lower_mark_eV": -9.2, "upper_mark_eV": -0.5}, "Bi 6p": {"electrons_per_atom": 1.0, "centre_eV": -4.01, "lower_mark_eV": -4.8, "upper_mark_eV": -1.5}, "W 5d": {"electrons_per_atom": 3.2, "centre_eV": -3.69, "lower_mark_eV": -4.7, "upper_mark_eV": -2.4}, "O 2p": {"electrons_per_atom": 4.8, "centre_eV": -2.2, "lower_mark_eV": -4.5, "upper_mark_eV": -0.7}, "F 2p": {"electrons_per_atom": 5.6, "centre_eV": -2.52, "lower_mark_eV": -4.3, "upper_mark_eV": -1.3}}, "shares_within_0.3_eV_of_the_valence_band_top_percent": {"O 2p": 61, "Bi 6s": 17, "F 2p": 14, "Bi 6p": 2, "W 5d": 2, "the rest": 3}, "shares_within_0.3_eV_of_the_conduction_band_bottom_percent": {"W 5d": 50, "Bi 6p": 21, "O 2p": 20, "F 2p": 1, "the rest": 7}, "shares_of_the_highest_filled_state_percent": {"O 2p": 58, "Bi 6s": 20, "F 2p": 15, "Bi 6p": 2, "W 5d": 1, "the rest": 4}, "shares_of_the_lowest_empty_state_percent": {"W 5d": 48, "Bi 6p": 23, "O 2p": 18, "F 2p": 1, "the rest": 9}}, "ground_state": {"method": "r²SCAN", "program": "our DFT code", "energy_above_hull_meV_per_atom": 41, "magnetic_order": "none"}, "notes_on_the_results": {"notes": ["The remaining notes are on the crystal's structure and ground state.", "Without spin–orbit coupling, a wide gap in r²SCAN of an oxide of Bi is typically within about 10% of the measured edge of absorption."]}, "run_times": {"this_property": ["Our DFT code, r²SCAN single point with density of states (14 atoms, 100 k-points, 800-point k-mesh for the density of states): 24 s on 16 vCPUs (AMD EPYC)."]}}